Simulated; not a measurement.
{"formula": "Sr2Ag4InBi3", "space_group": "P-4m2", "property": "orbital make-up of the electronic states", "method": {"name": "r²SCAN+rVV10, with Löwdin's projections of the states", "program": "our DFT code", "known_error": "In our tests on 61 crystals, our DFT code and VASP agreed within 0.05 eV on a centre and 1 point on a share nine times in ten, but another choice of orbitals often changes a share by 10 to 60% of itself, and typically moves a centre by 0.1 eV, or by 0.3 for an early metal's d and 0.7 for a metal's p."}, "notes": ["Our DFT code projects the states on free atoms' orbitals, made orthogonal by Löwdin's method, and our own script averages over energy, so counts and shares are approximate.", "A shell's centre is the mean energy of the middle 80% of its filled states, over all its element's atoms, and its marks are the means around their 10% and 90% points. Its count includes its share of the bonds, so a formally empty shell has one too.", "Energies are from the Fermi level, and states are counted down to −12 eV, or −17 for In 5s, In 5p, Bi 6s and Bi 6p. A shell may have gaps between its marks, so its centre is a mean and needn't be a level. Weight in a distant band can pull a mark far out, and the centre too.", "Densities of states are of both spins, and are converged to about 5%, except beside narrow peaks and in dips. Those at the Fermi level are averaged over about 0.1 eV, so beside a steep edge they take in its tail.", "The rest of the states lies in shells that aren't named, such as most elements' outer s, or in no orbital, as between the atoms. Most metals' empty p shells aren't projected on, so their neighbours' counts and shares take in part of that weight.", "The empty d shell of Sr is projected on for the shares, and not for the counts.", "The d shell of Sr is wide enough to take in part of the neighbours' states, so its weight at the Fermi level can be too high.", "These states are calculated without spin–orbit coupling, which would split Bi 6p and In 5p."], "values": {"filled_shells": {"Ag 4d": {"electrons_per_atom": 9.8, "centre_eV": -5.01, "lower_mark_eV": -5.6, "upper_mark_eV": -4.0}, "In 5s": {"electrons_per_atom": 1.5, "centre_eV": -5.28, "lower_mark_eV": -7.5, "upper_mark_eV": -1.2}, "In 5p": {"electrons_per_atom": 2.4, "centre_eV": -2.56, "lower_mark_eV": null, "upper_mark_eV": -0.4}, "Bi 6s": {"electrons_per_atom": 1.8, "centre_eV": -11.19, "lower_mark_eV": -11.8, "upper_mark_eV": -6.3}, "Bi 6p": {"electrons_per_atom": 4.1, "centre_eV": -2.69, "lower_mark_eV": -5.6, "upper_mark_eV": -0.7}}, "states_at_the_fermi_level_per_eV_per_atom": 0.24, "mean_states_per_eV_per_atom_in_ranges_from_the_fermi_level": {"−1.5 to 0 eV": 0.44, "−0.3 to 0 eV": 0.27, "0 to 0.3 eV": 0.3, "0 to 1.5 eV": 0.22}, "shares_at_the_fermi_level_percent": {"Bi 6p": 43, "In 5p": 19, "Sr 4d": 15, "Ag 4d": 9, "In 5s": 4, "Bi 6s": 2, "the rest": 8}, "states_at_the_fermi_level_per_eV_per_atom_of_its_element": {"Sr 4d": 0.19, "Ag 4d": 0.054, "In 5s": 0.099, "In 5p": 0.46, "Bi 6s": 0.017, "Bi 6p": 0.35}}, "structure": {"cell": {"a": 4.655, "c": 12.403}, "sites": [["Sr", "2g", 0, 0.5, 0.2408], ["Ag", "1a", 0, 0, 0], ["Ag", "1b", 0.5, 0.5, 0], ["Ag", "2g", 0, 0.5, 0.6381], ["In", "1c", 0.5, 0.5, 0.5], ["Bi", "1d", 0, 0, 0.5], ["Bi", "2g", 0, 0.5, 0.8611]], "relaxed_in": "r²SCAN+rVV10", "starting_structure": "a calculated one from the Alexandria database"}, "ground_state": {"method": "r²SCAN+rVV10", "program": "our DFT code", "energy_above_hull_meV_per_atom": 79, "magnetic_order": "none"}, "notes_on_the_results": {"notes": ["Part of In 5p lies far down, among the s bands, which pull its lower mark down to −8.3 eV, so that isn't given as a value.", "Within 1.5 eV of the Fermi level the density of states, per eV and atom and averaged over about 0.1 eV, is highest (0.58) at −1.45 eV. Within 1.5 eV of the Fermi level it is lowest (0.061) at +0.75 eV."]}, "run_times": {"this_property": ["Our DFT code, r²SCAN+rVV10 single point with density of states, 2 runs (10 atoms, 192 k-points, 1,176-point k-mesh for the density of states): 42 to 51 s each on 16 vCPUs (AMD EPYC).", "Of these, the runs added for the analysis of the shells (methods run: r²SCAN+rVV10) used 11 vCPU-minutes.", "Of these, the runs added for the analysis of the Fermi level (methods run: r²SCAN+rVV10) used 14 vCPU-minutes.", "A calculation may also rest on runs that weren't added for it."]}}